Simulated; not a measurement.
{"material": "amorphous In₂O₃", "defect": "interstitial Na", "method": "These results are calculated by density functional theory, in the hybrid HSE06 unless a key names another functional. The film is modelled by 6 periodic cells, with no surface, which were chosen from 8 for a low energy and a wide gap. First the learned potential PET-MAD-S 1.6 quenched them from the melt at about 60 K/ps, with springs to keep hot anions from pairing. r²SCAN then aged each by keeping whichever of over 100 local disturbances lowered it, and r²SCAN+rVV10 relaxed it to zero stress. Plain r²SCAN then relaxed its atoms once more. Each site is a random hollow of a cell. The film only relaxes about the defect, and isn't melted or annealed with it, so an impurity that was there during growth may be bonded otherwise. The search can move the defect by a bond or more, and to another place at each charge. Our plane-wave PAW DFT code relaxed each charge at fixed volume and spin, first in r²SCAN (500 eV) from distorted starts and from the neighbouring charges' structures, and then in HSE06 (450 eV) from the best of those, at the k-point (¼, ¼, ¼), with Γ too for the band edges. Spin–orbit coupling and zero-point motion are left out. Charged cells have Kumagai and Oba's correction, and vertical levels that of Gake et al., both in our own code, with the film's dielectric constants from perturbation theory in r²SCAN, at Γ in one to three of its cells.", "known_error": "In our tests, mostly on vacancies, H and main-group guests in oxides and nitrides, a site's thermodynamic level in HSE06 moved by 0.05 eV in VASP at the same structures (root mean square), by 0.2 in a cell four times as large, and by 0.2 with 60% more starts, which moved a mean of six sites by 0.1. Most hardly moved, and a few by 1 eV or more. Those starts moved HSE06's vertical levels by 0.4 eV, and formation energies in both HSE06 and r²SCAN by 0.2, apart from two sites in Si₃N₄. Where we compared them, HSE06's gaps of such cells lay from about 1.5 eV under measured ones (SiO₂ and AlN) to about 1 over (Nb₂O₅), so whether a level near an edge is in a real film's gap isn't settled.", "check_against_measurements": "In HSE06, eleven vertical levels in amorphous oxides were 0.9 eV from measured absorption, photoemission and detrapping energies (root mean square), which misses our bar of 0.6, though an absorption also has the attraction that these leave out. The error in a change was 1.2 eV, against 2.1 for predicting none. HSE06's thermodynamic levels in two silicate glasses failed against redox potentials in melts: under 80% of pairs were in order, and changes were worse than predicting none. A melt compensates each charge and these cells don't, and the errors follow the defect's charge, by about 1 eV for each unit.", "definitions": "A level is the Fermi level at which two relaxed charges are equal in energy, whatever barrier lies between them. A vertical level keeps the atoms of its first charge, and has no attraction between electron and hole. Each method's edges are its own highest filled and lowest empty levels of the same cell with nothing added. They can be tail states, and they and the film's own traps can lie on the miscoordinated atoms that a fast quench leaves. U is the level at which a charge gains an electron less that at which it loses one. It is given only at sites where every carrier is on or beside the defect, and the spin on the Na changes in both steps with no bond between anions made or broken, so its mean needn't be the difference of the mean levels. A carrier counts as spread if under about half of it lies in a sphere of 15 atoms' volume. So small a cell can't hold a shallow, hydrogen-like state. A state with no unpaired electron is spin-restricted. Each method has its own state of each charge, which is the lowest that it found, except that one with a spread carrier has to be 0.7 eV lower to count, and one with a carrier trapped elsewhere 0.5 eV. Charges that weren't tried can be lower, as the film itself can trap further carriers. A bond is any contact within 0.45 Å of the covalent radii's sum that no third atom bridges at over 80°. Formation energies have the Fermi level at the method's own valence edge, and exchange atoms with bcc Na. They leave out what the glass itself gained, where undoing the defect shows a gain. If the Na held all the change, its formal valence would be the charge. An atom's spin or share is that in its Voronoi cell.", "charges_tried": ["+1", "0"], "site": "5 of 6", "place_angstrom": [7.77, 10.93, 5.98], "the_host_cells_atoms_by_number_of_bonds_in_r2scan": {"In": {"4": 1, "5": 16, "6": 25}, "O": {"3": 18, "4": 45}}, "structure_before_relaxing_made_from_the_r2scan_host": {"lattice_angstrom": [[11.082, 0.088, -0.515], [0.084, 11.219, 0.023], [-0.516, 0.017, 11.372]], "positions_angstrom": {"In1": [3.21, 7.1, 1.6], "In2": [7.76, 7.06, 2.15], "In3": [7.23, 2.77, 7.62], "In4": [1.59, 1.68, 11.07], "In5": [4.67, 5.06, 7.81], "In6": [4.17, 2.0, 8.85], "In7": [0.44, 5.51, 0.31], "In8": [4.69, 6.57, 4.82], "In9": [-0.03, 9.4, 11.03], "In10": [6.62, 4.74, 10.38], "In11": [10.27, 2.87, 4.94], "In12": [2.03, 4.19, 6.14], "In13": [7.79, 0.8, 4.27], "In14": [5.88, 9.59, 2.87], "In15": [7.46, 8.31, 5.59], "In16": [10.37, 0.81, 7.76], "In17": [8.93, 3.39, 1.87], "In18": [9.41, 5.43, 7.63], "In19": [0.04, 0.72, 2.55], "In20": [10.26, 8.63, 7.57], "In21": [7.61, 4.67, 4.9], "In22": [3.17, 10.27, 1.17], "In23": [5.38, -0.2, 6.3], "In24": [1.41, 6.4, 8.99], "In25": [2.42, 9.97, 8.76], "In26": [5.77, 4.24, 2.2], "In27": [1.27, 4.18, 2.99], "In28": [5.88, 1.47, 0.74], "In29": [9.35, 2.78, 10.25], "In30": [10.54, 6.9, 4.77], "In31": [8.58, 10.85, 1.21], "In32": [5.67, 8.15, 8.27], "In33": [0.11, 8.11, 2.44], "In34": [7.49, 10.87, 8.99], "In35": [2.67, 9.39, 4.57], "In36": [10.71, 10.42, 4.84], "In37": [3.27, 1.39, 3.31], "In38": [5.89, 9.52, -0.27], "In39": [2.15, 0.8, 6.39], "In40": [2.9, 4.56, 11.06], "In41": [8.24, 7.45, 10.25], "In42": [4.92, 3.01, 5.35], "O43": [6.7, 10.21, 4.72], "O44": [1.82, 8.74, 1.4], "O45": [0.97, 8.45, 9.26], "O46": [10.6, 10.17, 0.95], "O47": [9.93, 4.34, 0.31], "O48": [9.5, 8.92, 5.66], "O49": [8.37, 2.82, 3.85], "O50": [9.68, 10.19, 8.94], "O51": [6.86, 9.66, 7.29], "O52": [3.96, 1.11, 5.29], "O53": [8.23, 4.2, 9.09], "O54": [4.55, 5.49, 1.16], "O55": [7.71, 6.32, 0.2], "O56": [0.66, 10.52, 7.33], "O57": [10.6, 7.63, -0.2], "O58": [1.55, 10.74, 10.7], "O59": [6.84, 0.37, 2.34], "O60": [4.86, 2.38, 2.39], "O61": [2.57, 0.8, 8.45], "O62": [7.72, 5.04, 2.74], "O63": [6.73, 0.17, 10.93], "O64": [2.75, 3.33, 4.2], "O65": [5.63, 3.45, 9.09], "O66": [1.21, 6.13, 2.27], "O67": [6.93, 8.95, 9.85], "O68": [3.42, 7.65, 3.67], "O69": [1.97, 0.9, 1.71], "O70": [6.42, 7.64, 3.71], "O71": [8.74, 7.32, 8.28], "O72": [9.57, 11.17, 3.2], "O73": [7.42, 9.04, 1.39], "O74": [0.33, 4.84, 4.98], "O75": [9.01, 3.77, 6.41], "O76": [10.92, 2.77, 2.84], "O77": [11.05, 2.01, 9.34], "O78": [1.33, 0.1, 4.44], "O79": [5.76, 7.34, 6.39], "O80": [4.69, 11.21, 0.14], "O81": [4.67, 8.66, 1.22], "O82": [0.08, 6.66, 7.31], "O83": [2.88, 4.98, 8.99], "O84": [5.43, 4.7, 4.19], "O85": [6.99, 3.3, 0.66], "O86": [9.53, 1.6, 0.71], "O87": [5.79, 12.0, 8.19], "O88": [5.74, 6.25, 9.14], "O89": [3.49, 2.55, 10.79], "O90": [9.59, 0.9, 5.74], "O91": [1.75, 3.68, 0.8], "O92": [9.65, 7.33, 2.91], "O93": [4.15, 9.03, 9.37], "O94": [0.89, 2.47, 6.62], "O95": [6.27, 4.3, 6.54], "O96": [0.7, 8.58, 4.52], "O97": [3.92, 10.51, 3.19], "O98": [3.43, 9.99, 6.46], "O99": [1.84, 6.4, 11.13], "O100": [6.57, 1.68, 5.75], "O101": [8.49, 1.46, 8.64], "O102": [3.35, 5.79, 6.27], "O103": [3.7, 3.16, 7.07], "O104": [-0.19, 5.17, 9.62], "O105": [8.58, 6.38, 5.56], "Na106": [7.77, 10.93, 5.98]}}, "gap_in_hse06_ev": 2.21, "gap_in_r2scan_ev": 1.24, "levels": [{"charges": "+1/0", "above_valence_edge_in_hse06_ev": null, "below_conduction_edge_in_hse06_ev": null, "notes_on_hse06": ["Here there is no value, as a carrier is spread over the cell at charge 0."]}], "states_in_hse06": [{"charge": "+1", "unpaired_electrons": 0, "lowest_of_the_charges_tried_at_fermi_levels": "throughout the gap", "formation_energy_in_r2scan_ev": -2.42, "correction_included_in_hse06_ev": 0.21, "bonds_of_the_added_Na": "O at 2.14, O at 2.18, O at 2.28, O at 2.44, O at 2.55, O at 2.55 Å", "unpaired_electrons_tried_in_either_method": [0], "starts": {"HSE06": 1, "r²SCAN": 6}, "largest_force_ev_per_angstrom": 0.03, "relaxed_positions_of_atoms_that_moved_over_0.15_angstrom": {"In13": [7.73, 0.9, 4.06], "In16": [10.68, 1.31, 7.52], "In20": [10.16, 8.55, 7.66], "In41": [8.31, 7.67, 10.24], "O48": [9.39, 9.13, 5.83], "O50": [9.38, 9.73, 9.28], "O53": [8.25, 4.03, 9.08], "O55": [7.84, 6.36, 0.12], "O67": [6.75, 8.93, 9.86], "O71": [8.65, 7.18, 8.28], "O90": [9.72, 1.03, 5.6], "O101": [8.63, 1.27, 8.44], "Na106": [8.33, 11.01, 6.56]}}, {"charge": "0", "unpaired_electrons": 1, "carriers": "some spread over the cell", "bonds_of_the_added_Na": "O at 2.14, O at 2.19, O at 2.28, O at 2.44, O at 2.54, O at 2.55 Å", "atoms_with_most_spin": [{"atom": "In16", "spin": 0.02, "from_the_added_atom_angstrom": 3.0, "bonds": "O at 2.06, O at 2.15, O at 2.17, O at 2.24, O at 2.25 Å"}], "unpaired_electrons_tried_in_either_method": [1], "starts": {"HSE06": 2, "r²SCAN": 12}, "largest_force_ev_per_angstrom": 0.026, "relaxed_positions_of_atoms_that_moved_over_0.15_angstrom": {"In13": [7.73, 0.9, 4.06], "In16": [10.68, 1.31, 7.52], "In20": [10.16, 8.55, 7.65], "In41": [8.31, 7.67, 10.24], "O48": [9.38, 9.13, 5.83], "O50": [9.38, 9.73, 9.28], "O53": [8.26, 4.03, 9.08], "O55": [7.84, 6.37, 0.12], "O67": [6.75, 8.92, 9.86], "O71": [8.65, 7.18, 8.28], "O90": [9.72, 1.02, 5.6], "O101": [8.63, 1.27, 8.44], "Na106": [8.33, 11.01, 6.57]}}]}